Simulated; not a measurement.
{"formula": "LaVF6", "space_group": "Fm-3m", "property": "magnetocrystalline anisotropy and orbital moments", "method": {"name": "r²SCAN with spin–orbit coupling, by second variation with a local stand-in for r²SCAN's exchange–correlation kernel in the spins' response", "program": "dft", "known_error": "On insulators with first-row d³ or high-spin d⁵ ions in our tests, it missed the measured anisotropy by up to 0.35 meV per magnetic atom."}, "notes": ["These values belong to the calculated collinear order, which may well not be the real one, and another order would have others.", "The finest k-mesh has 1,728 points, with 94 empty bands and a smearing of 0.1 eV.", "By its cubic symmetry the crystal has no anisotropy of second order.", "The remaining notes are on the crystal's structure and ground state.", "In our tests on five chlorides and bromides, the gap in r²SCAN with a U was up to 1.5 eV too narrow. We have tested no fluoride, whose gap may be several eV too narrow.", "r²SCAN+U can choose the wrong magnetic order, or give one to a crystal that really has none."], "caution": "Some of these results are doubtful; see the notes after them.", "structure": {"cell": {"a": 8.547}, "sites": [["La", "4a", 0, 0, 0], ["V", "4b", 0.5, 0.5, 0.5], ["F", "24e", 0.2728, 0, 0]], "relaxed_in": "r²SCAN+U (U = 1 eV on V)", "starting_structure": "a calculated one from the Alexandria database"}, "values": {"anisotropy_constant_MJ_per_m3": null}, "ground_state": {"method": "r²SCAN+U", "program": "dft", "energy_above_hull_meV_per_atom": 93, "magnetic_order": "ferromagnetic", "kind_of_order_is_decided_in_this_method": false}, "notes_on_the_results": {"notes": ["The cell in which it was calculated lacks the crystal's cubic symmetry, so the constant below is only that cell's error, and isn't given as a value.", "None of the figures below is given as a value, since r²SCAN loses the gap that the crystal has in its ground state.", "Spin–orbit coupling is added to the collinear state by second variation. In r²SCAN the spin moments within atomic spheres are V 1.55 μB. This calculation leaves out the U, so its moments and gap differ from the ground state's. The net spin moment gives μ₀M = 0.15 T.", "The spins come out lying in the plane at right angles to [1 −1 1]. Along [1 −1 1] they cost 0.0147 meV per magnetic atom more, so K = −0.0150 MJ/m³, to within about 0.0285 from the k-points and their smearing.", "Orbital moments within atomic spheres, in second variation, with the spins along [1 −1 1] and then along [110], and positive where parallel to the atom's spin: V −0.136 and −0.137 μB.", "The remaining notes are on the crystal's structure and ground state.", "The magnetic order is undecided, since the lowest states are too close to rank with confidence.", "The gap depends on the order: in r²SCAN+U and on the same k-points, another state, with opposed spins and no net moment, has a gap that is 0.09 eV wider."]}, "run_times": {"this_property": ["r²SCAN single point with force-theorem magnetic anisotropy, 2 runs (8 atoms, spin-polarised): 19 s (4×4×4 k-mesh) and 34 s (6×6×6 k-mesh) on 4 vCPUs (AMD EPYC).", "r²SCAN single point with force-theorem magnetic anisotropy (8 atoms, 6×6×6 k-mesh, 12×12×12 k-mesh for the non-self-consistent bands, spin-polarised): 36 s on 16 vCPUs (AMD EPYC).", "pymatgen, Ewald sums of magnetic dipoles: 2 s on 4 vCPUs (AMD EPYC).", "Together these used 13 vCPU-minutes."]}}